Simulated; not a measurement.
{"formula": "Nb4Co5Bi5", "space_group": "I-4", "property": "phonon spectrum", "method": {"name": "harmonic phonons by finite displacements in r²SCAN", "program": "The DFT code for the forces and phonopy 4.13 for the interpolation, with our own scripts for the force constants and sums", "known_error": "In our tests of r²SCAN on insulators without moments, the highest optical frequency at Γ, without any longitudinal shift, was typically 1.3% from the measured one (91 crystals) and the entropy at 298 K 1.2% (62), with nine in ten within about 6 and 4%, but one soft polar mode was 30% too low."}, "notes": ["The force constants are from frozen waves at 4 distinct wavevectors, on a superlattice that is at least 12 Å across.", "The LO–TO splitting is from Born charges and ε∞ found by perturbation theory with r²SCAN.", "The optical frequencies at Γ are without the shift of the longitudinal modes.", "The sums over the modes are given whether or not the crystal survives to each temperature, and leave out anharmonicity and thermal expansion.", "An instability between the calculated wavevectors could be missed, as could a weak one to a uniform strain.", "The Debye temperature is that of a Debye spectrum with the same mean frequency, and can lie far from the usual one, which rests on the sound waves.", "The dispersion's lines are in the reciprocal axes of the conventional cell, and run from Γ up to the wave that doubles the primitive cell. A point with * is interpolated, which is least sure for the lowest branches, and can make a real mode imaginary. At ζ = 0 the longitudinal modes have their shift for that direction.", "Wavevectors q are in the reciprocal axes of the conventional cell. After ≡ comes the shortest equivalent one.", "The vibrations are calculated without spin–orbit coupling, which can shift them with such heavy atoms.", "The remaining notes are on the crystal's structure and ground state.", "r²SCAN puts the magnetic metals Cr, Fe and Co too low in energy beside many of their compounds, so one that has been made can seem unstable, most of all where that element is among its competing phases."], "caution": "The crystal's structure or ground state is in some doubt; see the notes after the results.", "structure": {"cell": {"a": 9.466, "c": 6.047}, "sites": [["Nb", "8g", 0.0947, 0.198, 0.2582], ["Co", "2a", 0, 0, 0], ["Co", "8g", 0.1074, 0.7162, 0.4715], ["Bi", "2c", 0, 0.5, 0.25], ["Bi", "8g", 0.0888, 0.2226, 0.7603]], "relaxed_in": "r²SCAN", "starting_structure": "a calculated one from the Open Quantum Materials Database"}, "values": {"has_imaginary_modes": false, "highest_frequency_cm-1": 301, "optical_frequencies_at_gamma_cm-1": [75, 79, 82, 84, 84, 91, 99, 99, 100, 109, 117, 117, 165, 165, 169, 172, 177, 192, 192, 195, 197, 200, 208, 208, 216, 219, 219, 223, 224, 230, 231, 231, 254, 254, 259, 269, 274, 274, 274], "highest_longitudinal_frequency_at_gamma_cm-1": 301, "frequencies_at_zone_boundary_cm-1": {"q = (1/2, 1/2, 0)": [53, 56, 59, 64, 78, 78, 82, 86, 89, 91, 94, 99, 107, 113, 118, 153, 162, 169, 176, 179, 186, 190, 196, 198, 203, 206, 211, 213, 217, 217, 222, 229, 232, 235, 245, 249, 254, 264, 274, 276, 285, 296], "q = (1/2, 0, 1/2)": [59, 63, 71, 78, 81, 86, 91, 93, 99, 104, 107, 115, 122, 124, 134, 156, 160, 164, 169, 172, 174, 183, 188, 195, 199, 202, 207, 210, 216, 220, 222, 230, 233, 237, 240, 246, 257, 262, 268, 276, 279, 295], "q = (0, 0, 1) ≡ (1, 0, 0)": [60, 67, 67, 67, 75, 78, 80, 80, 87, 87, 91, 100, 104, 122, 122, 165, 168, 168, 168, 181, 184, 191, 191, 194, 198, 198, 207, 214, 214, 214, 222, 222, 229, 231, 252, 262, 262, 263, 279, 279, 280, 298]}, "dispersion_cm-1": {"(ζ, 0, 0)": {"ζ = 0": [0, 0, 0, 75, 79, 82, 84, 84, 91, 99, 99, 100, 109, 117, 117, 165, 165, 169, 172, 177, 192, 193, 195, 197, 200, 208, 209, 216, 219, 222, 223, 224, 230, 231, 243, 254, 259, 263, 269, 274, 274, 300], "ζ = 1/2*": [41, 42, 69, 72, 77, 77, 81, 84, 89, 91, 94, 98, 108, 110, 122, 156, 163, 172, 175, 182, 188, 192, 193, 197, 202, 206, 209, 211, 217, 218, 221, 223, 230, 233, 246, 252, 263, 268, 270, 272, 282, 298], "ζ = 1": [60, 67, 67, 67, 75, 78, 80, 80, 87, 87, 91, 100, 104, 122, 122, 165, 168, 168, 168, 181, 184, 191, 191, 194, 198, 198, 207, 214, 214, 214, 222, 222, 229, 231, 252, 262, 262, 263, 279, 279, 280, 298]}, "(ζ, ζ, 0)": {"ζ = 0": [0, 0, 0, 75, 79, 82, 84, 84, 91, 99, 99, 100, 109, 117, 117, 165, 165, 169, 172, 177, 192, 193, 195, 197, 200, 208, 209, 216, 219, 222, 223, 224, 230, 231, 243, 254, 259, 263, 269, 274, 274, 300], "ζ = 1/4*": [29, 32, 55, 72, 76, 80, 81, 86, 90, 92, 94, 99, 107, 117, 120, 161, 162, 171, 175, 180, 185, 193, 195, 197, 201, 207, 213, 214, 216, 219, 223, 227, 230, 232, 243, 251, 257, 265, 269, 276, 280, 299], "ζ = 1/2": [53, 56, 59, 64, 78, 78, 82, 86, 89, 91, 94, 99, 107, 113, 118, 153, 162, 169, 176, 179, 186, 190, 196, 198, 203, 206, 211, 213, 217, 217, 222, 229, 232, 235, 245, 249, 254, 264, 274, 276, 285, 296]}, "(0, 0, ζ)": {"ζ = 0": [0, 0, 0, 75, 79, 82, 84, 84, 91, 99, 99, 100, 109, 117, 117, 165, 165, 169, 172, 178, 192, 192, 195, 197, 200, 208, 208, 217, 219, 219, 223, 230, 231, 231, 240, 254, 254, 259, 274, 274, 274, 301], "ζ = 1/2*": [58, 58, 63, 71, 88, 89, 89, 98, 106, 106, 106, 115, 125, 128, 128, 155, 162, 164, 164, 168, 184, 185, 185, 194, 199, 199, 204, 209, 219, 219, 222, 230, 235, 235, 245, 245, 254, 263, 272, 274, 274, 298], "ζ = 1": [60, 67, 67, 67, 75, 78, 80, 80, 87, 87, 91, 100, 104, 122, 122, 165, 168, 168, 168, 181, 184, 191, 191, 194, 198, 198, 207, 214, 214, 214, 222, 222, 229, 231, 252, 262, 262, 263, 279, 279, 280, 298]}}, "density_of_states": {"bin_width_cm-1": 20, "percent_of_modes": [0, 1, 3, 8, 13, 8, 3, 2, 10, 11, 12, 10, 7, 8, 4, 0]}, "mean_frequency_cm-1": 172, "mean_frequency_by_element_cm-1": {"Nb": 183, "Co": 224, "Bi": 113}, "debye_temperature_of_the_mean_frequency_K": 331, "widest_gap_cm-1": 19, "branch_groups": [{"branches": 15, "range_cm-1": [0, 134], "kinetic_energy_percent": {"Bi": 80, "Nb": 11}}, {"branches": 27, "range_cm-1": [153, 301], "kinetic_energy_percent": {"Co": 51, "Nb": 38, "Bi": 11}}], "zero_point_energy_meV_per_atom": 32.1, "vibrational_free_energy_meV_per_atom": {"50 K": 32, "100 K": 28, "200 K": 9, "298 K": -20, "600 K": -152, "1000 K": -387}, "vibrational_entropy_J_per_K_mol_atoms": {"50 K": 3.3, "100 K": 10.9, "200 K": 23.9, "298 K": 33.0, "600 K": 49.8, "1000 K": 62.4}, "isochoric_heat_capacity_J_per_K_mol_atoms": {"50 K": 6.8, "100 K": 15.3, "200 K": 21.7, "298 K": 23.4, "600 K": 24.5, "1000 K": 24.8}, "isochoric_specific_heat_at_298_K_J_per_g_K": 0.191, "mean_on_site_force_constant_N_per_m": {"Nb": 197, "Co": 184, "Bi": 188}, "rms_displacement_along_one_axis_at_298_K_Å": {"Nb": 0.064, "Co": 0.067, "Bi": 0.069}, "rms_displacement_along_one_axis_at_0_K_Å": {"Nb": 0.034, "Co": 0.038, "Bi": 0.029}, "rms_displacement_by_axis_at_298_K_Å": {"Nb": {"c": 0.063, "perpendicular to c": 0.064}, "Co": {"c": 0.067, "perpendicular to c": 0.067}, "Bi": {"c": 0.069, "perpendicular to c": 0.069}}}, "ground_state": {"method": "r²SCAN", "program": "dft", "energy_above_hull_meV_per_atom": 67, "magnetic_order": "none"}, "notes_on_the_results": {"notes": ["The zone's boundary is listed only where a wave doubles the cell. The softest mode there has 75% of its kinetic energy on Bi, 13% on Nb and 12% on Co. Bi moves furthest.", "The remaining notes are on the crystal's structure and ground state.", "Spin–orbit coupling narrows the gap in r²SCAN little, if at all. In our tests on such compounds of Pb, Bi or Po, that gap was typically 20 to 30% narrower than HSE06's, which may itself be too wide."]}, "run_times": {"this_property": ["r²SCAN single point, 97 runs: from 23 s (14 atoms, 128 k-points) to 4.7 min (28 atoms, 64 k-points) on 16 vCPUs (Intel Xeon), summing to 2.6 h.", "r²SCAN DFPT permittivity and Born charges with their ground state (14 atoms, 96 k-points, further k-points of its own for the field's response): 44 s on 16 vCPUs (Intel Xeon).", "phonopy, phonon spectrum and thermal properties from given force constants (14 atoms): 6 s on 4 vCPUs (AMD EPYC).", "phonopy, phonon density of states from given force constants (14 atoms): 3 s on 4 vCPUs (AMD EPYC).", "phonopy, phonon dispersion from given force constants (14 atoms): 2 s on 4 vCPUs (AMD EPYC).", "Together these used 41 vCPU-hours."]}}